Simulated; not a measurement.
{"formula": "CeCu2Si2", "space_group": "I4/mmm", "property": "altermagnetism and spin splitting", "method": {"name": "r²SCAN", "program": "dft", "known_error": "Its classing of a given order agreed with a second analysis for all 137 antiferromagnets in our tests, so it is as sure as the calculated order and structure."}, "notes": ["In the calculated order, spins are opposed in half of the Ce–Ce pairs at 4.06 Å and in 2/3 at 5.74 Å. The real crystal's pattern can be another.", "The remaining notes are on the crystal's structure and ground state.", "r²SCAN leaves the 4f electron of trivalent Ce at the Fermi level, which can make an insulator a metal. A partly filled 4f shell has several states in r²SCAN, and a calculation can end in one that is up to 0.1 eV per atom above the lowest.", "r²SCAN can give a metal moments that are too large, or that the real one lacks, and can choose the wrong order."], "values": {"is_altermagnet": false, "largest_spin_moment_within_a_sphere_μB": 0.8}, "measured": ["Measured: ordered moment 0.1 μB (for Ce, spin-density wave, stoichiometric, approximate, neutron scattering).", "Measured: ordered moment 0.1 μB (ThCr2Si2 type, for Ce, incommensurate spin-density-wave order, neutron diffraction)."], "structure": {"cell": {"a": 4.065, "c": 9.925}, "sites": [["Ce", "2a", 0, 0, 0], ["Cu", "4d", 0, 0.5, 0.25], ["Si", "4e", 0, 0, 0.3789]], "relaxed_in": "r²SCAN", "starting_structure": "a measured one from the Crystallography Open Database"}, "ground_state": {"method": "r²SCAN", "program": "dft", "energy_above_hull_meV_per_atom": 0, "magnetic_order": "antiferromagnetic"}, "notes_on_the_results": {"notes": ["It isn't an altermagnet, since a translation takes one spin's atoms to the other's, which makes the two spins' bands the same at every k-point. None of the orders that were searched is one."]}}